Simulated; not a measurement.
{"material": "amorphous Ta₀.₈Zr₀.₂O₂.₄ on InAs", "family": "amorphous insulators on silicon, germanium and other cubic channels", "design": {"channel": "InAs", "host": "Ta", "guest": "Zr", "share": 0.2, "nitrogen": 0}, "what": "one periodic stack of amorphous Ta₀.₈Zr₀.₂O₂.₄ and InAs(001), with two interfaces", "formula": "In48Ta36Zr9As40O120", "method": "A stack is periodic, with two abrupt interfaces on InAs(001), and has no native oxide, interlayer, hydrogen or fixed charge. Both of the channel's faces end in In. The insulator has just enough extra anions to take the electrons of the faces' cut bonds. The insulator was melted and quenched between the faces by the learned potential PET-MAD, with every mass set to 25 u, under restraints that keep the channel whole, its back bonds free of anions, the anions apart and the film unpolarised. Then r²SCAN relaxed it for up to about eight steps at one k-point, with the channel's inner planes held, and lined up the two sides by the potentials at their atoms. The insulator's edges are medians over 6 cells of the glass alone, which PET-MAD quenched and r²SCAN relaxed. They are from PBE0 with 1/ε∞ of exact exchange, in one snapshot of PET-MAD's zero-point and 300 K vibrations. The channel's edges are HSE06's at r²SCAN's lattice, with the valence edge raised as spin–orbit coupling raises r²SCAN's. The code is our DFT code, but for the channel's lattice and spin–orbit shift and the glass's ε∞, which are VASP's.", "check_against_measurements": {"summary": "This method failed its check, against internal photoemission from one group on 12 channels and photoemission from seven groups on silicon. Between channels, a change in the insulator's conduction edge over the channel's valence edge was 0.68 eV off (root mean square), where 0.5 was allowed and predicting no change gives 0.70. A change of insulator was 0.69 eV off for electrons, against 0.64, and 0.87 for holes, against 0.92. Without silica, both were about twice as far off as predicting no change. Against internal photoemission, the conduction edges of insulators other than silica lay 0.5 eV too low on silicon, on average, and 0.5 eV too high on germanium. Barriers for holes were 0.7 eV too high on average, and Al₂O₃'s and HfO₂'s on silicon 0.9 to 2.3 eV too high. Nine of the alloy channels weren't compared, SiGe among them. The channel's gap, which the barrier for electrons subtracts, is unchecked, as are the density, the permittivity and the bonds.", "properties": {}}, "caveats": ["The potential feels no long-range field, and it sets where the ions near the interface end up, and so the interface's dipole. Melting eight pairs again in r²SCAN moved their mean barriers by up to 0.7 eV, and the standard errors leave that out.", "A stack has a gap if r²SCAN gives it over 0.3 eV at its one k-point. The others are averaged in, and the mean is unsound if they are the majority.", "By our own rule, a cell is partly crystallised if its cations' strongest Bragg peak is over half a perfect crystal's. Glassy ones have 0.15 to 0.4 of it, and some lie between.", "The hybrid's gaps of these glasses can miss those of real films by about 2 eV either way. Silica's is 9.9 eV against a measured 8.9 (Afanas'ev and Stesmans, 2000)."], "this_stack": {"electron_barrier_ev": 2.873, "hole_barrier_ev": 2.454, "r2scan_gap_at_one_k_point_ev": 1.33}, "mean_of_all_stacks": {"electron_barrier_ev": 2.699, "hole_barrier_ev": 2.628, "percent_with_a_gap": 100.0}, "partly_crystallised": false, "strongest_bragg_peak_of_the_cations": 0.186, "mean_atom_of_the_channel_faces": {"bonds_to_insulator_anions": 2.25, "bonds_to_insulator_cations": 0.125, "bonds_along_the_face": 0.0, "share_with_under_four_bonds": 0.0}, "largest_force_left_ev_angstrom": 0.122, "quench_ps": 13.8, "structure_from_learned_potential": {"lattice_angstrom": [[12.219, 0.0, 0.0], [0.0, 12.219, 0.0], [0.0, 0.0, 34.804]], "sites_fractional": [["In", 0.9678, 0.013, 0.4211], ["In", 0.2551, 0.2459, 0.4305], ["In", 0.9683, 0.4539, 0.4507], ["In", 0.2412, 0.8177, 0.451], ["In", 0.4931, 0.9787, 0.4374], ["In", 0.6921, 0.222, 0.4315], ["In", 0.4613, 0.4817, 0.4359], ["In", 0.7652, 0.7548, 0.4413], ["As", 0.1176, 0.3796, 0.398], ["As", 0.3759, 0.1128, 0.391], ["As", 0.1187, 0.8818, 0.3926], ["As", 0.3554, 0.6364, 0.3992], ["As", 0.6094, 0.382, 0.3934], ["As", 0.8485, 0.1456, 0.3848], ["As", 0.6272, 0.8653, 0.3942], ["As", 0.8764, 0.6093, 0.4005], ["In", 0.0056, 0.2576, 0.3495], ["In", 0.2472, 0.9967, 0.3485], ["In", 0.9944, 0.7406, 0.3529], ["In", 0.2499, 0.5041, 0.3524], ["In", 0.4935, 0.245, 0.3492], ["In", 0.7398, 0.9906, 0.3483], ["In", 0.4938, 0.7403, 0.3525], ["In", 0.7517, 0.5027, 0.3515], ["As", 0.125, 0.125, 0.3072], ["As", 0.375, 0.375, 0.3072], ["As", 0.125, 0.625, 0.3072], ["As", 0.375, 0.875, 0.3072], ["As", 0.625, 0.125, 0.3072], ["As", 0.875, 0.375, 0.3072], ["As", 0.625, 0.625, 0.3072], ["As", 0.875, 0.875, 0.3072], ["In", 0.0, 0.0, 0.2633], ["In", 0.25, 0.25, 0.2633], ["In", 0.0, 0.5, 0.2633], ["In", 0.25, 0.75, 0.2633], ["In", 0.5, 0.0, 0.2633], ["In", 0.75, 0.25, 0.2633], ["In", 0.5, 0.5, 0.2633], ["In", 0.75, 0.75, 0.2633], ["As", 0.125, 0.375, 0.2194], ["As", 0.375, 0.125, 0.2194], ["As", 0.125, 0.875, 0.2194], ["As", 0.375, 0.625, 0.2194], ["As", 0.625, 0.375, 0.2194], ["As", 0.875, 0.125, 0.2194], ["As", 0.625, 0.875, 0.2194], ["As", 0.875, 0.625, 0.2194], ["In", 0.0, 0.25, 0.1755], ["In", 0.25, 0.0, 0.1755], ["In", 0.0, 0.75, 0.1755], ["In", 0.25, 0.5, 0.1755], ["In", 0.5, 0.25, 0.1755], ["In", 0.75, 0.0, 0.1755], ["In", 0.5, 0.75, 0.1755], ["In", 0.75, 0.5, 0.1755], ["As", 0.125, 0.125, 0.1317], ["As", 0.375, 0.375, 0.1317], ["As", 0.125, 0.625, 0.1317], ["As", 0.375, 0.875, 0.1317], ["As", 0.625, 0.125, 0.1317], ["As", 0.875, 0.375, 0.1317], ["As", 0.625, 0.625, 0.1317], ["As", 0.875, 0.875, 0.1317], ["In", 0.9898, 0.0096, 0.0883], ["In", 0.2388, 0.2621, 0.0877], ["In", 0.9978, 0.5, 0.0842], ["In", 0.2478, 0.7521, 0.0891], ["In", 0.4914, 0.0085, 0.0915], ["In", 0.7524, 0.2537, 0.0856], ["In", 0.5066, 0.4923, 0.0872], ["In", 0.7568, 0.7444, 0.0897], ["As", 0.118, 0.3738, 0.0346], ["As", 0.3692, 0.1345, 0.0498], ["As", 0.1247, 0.8863, 0.0486], ["As", 0.374, 0.6248, 0.0465], ["As", 0.6396, 0.3852, 0.0401], ["As", 0.8773, 0.1302, 0.0381], ["As", 0.6332, 0.889, 0.0555], ["As", 0.8683, 0.6258, 0.0402], ["In", 0.0257, 0.217, 0.9863], ["In", 0.2409, 0.0177, 0.0067], ["In", 0.9844, 0.7786, 0.0075], ["In", 0.2726, 0.4901, 0.9989], ["In", 0.5045, 0.246, 0.0068], ["In", 0.7129, 0.0237, 0.0042], ["In", 0.5185, 0.7544, 0.0167], ["In", 0.7262, 0.5432, 0.9869], ["O", 0.0633, 0.5849, 0.825], ["O", 0.3388, 0.0044, 0.9589], ["O", 0.5668, 0.0961, 0.6701], ["O", 0.9062, 0.4987, 0.866], ["O", 0.8635, 0.5025, 0.4953], ["O", 0.2572, 0.738, 0.8957], ["O", 0.2921, 0.6125, 0.7601], ["O", 0.2387, 0.2489, 0.5708], ["O", 0.5697, 0.1032, 0.9832], ["O", 0.181, 0.4265, 0.5249], ["O", 0.2854, 0.6607, 0.6488], ["Ta", 0.8133, 0.8804, 0.9276], ["Ta", 0.2233, 0.7951, 0.637], ["O", 0.9056, 0.2551, 0.9478], ["O", 0.8779, 0.7507, 0.5002], ["Ta", 0.4637, 0.4306, 0.9389], ["Zr", 0.1987, 0.2597, 0.697], ["Ta", 0.3258, 0.5082, 0.6435], ["Ta", 0.8885, 0.5814, 0.8202], ["Ta", 0.5862, 0.0809, 0.6149], ["O", 0.0755, 0.316, 0.6612], ["O", 0.4485, 0.4663, 0.8844], ["Ta", 0.1295, 0.6251, 0.7718], ["Zr", 0.507, 0.0167, 0.9341], ["O", 0.7656, 0.1505, 0.4786], ["O", 0.2063, 0.4708, 0.6073], ["O", 0.6143, 0.9415, 0.4919], ["Ta", 0.221, 0.9039, 0.8229], ["O", 0.5986, 0.2315, 0.524], ["Ta", 0.8758, 0.3682, 0.9133], ["Ta", 0.9025, 0.3281, 0.7522], ["O", 0.0654, 0.6336, 0.9003], ["O", 0.3055, 0.3811, 0.8117], ["O", 0.9169, 0.2472, 0.865], ["O", 0.6378, 0.6921, 0.9791], ["O", 0.7348, 0.7556, 0.914], ["O", 0.3882, 0.6197, 0.8356], ["Ta", 0.943, 0.385, 0.6608], ["O", 0.8828, 0.8814, 0.9761], ["O", 0.5285, 0.2092, 0.7544], ["Zr", 0.4348, 0.4536, 0.8261], ["O", 0.8736, 0.8901, 0.4487], ["O", 0.7761, 0.6673, 0.7404], ["O", 0.082, 0.7558, 0.6217], ["O", 0.0041, 0.066, 0.8494], ["O", 0.9607, 0.6614, 0.7744], ["O", 0.8823, 0.7415, 0.8384], ["O", 0.5584, 0.4469, 0.785], ["O", 0.4926, 0.8493, 0.9674], ["O", 0.8739, 0.2918, 0.6991], ["O", 0.882, 0.6221, 0.5786], ["O", 0.4367, 0.0367, 0.6119], ["O", 0.6916, 0.1941, 0.8238], ["O", 0.4093, 0.4469, 0.6], ["Ta", 0.1781, 0.3285, 0.7853], ["O", 0.0958, 0.6516, 0.5489], ["O", 0.0865, 0.8533, 0.8479], ["O", 0.3613, 0.9215, 0.4643], ["O", 0.2974, 0.8602, 0.5984], ["O", 0.9592, 0.831, 0.9058], ["Ta", 0.9598, 0.8912, 0.4973], ["O", 0.6291, 0.2228, 0.6052], ["O", 0.541, 0.3139, 0.6871], ["O", 0.4877, 0.6658, 0.9096], ["O", 0.4147, 0.353, 0.5361], ["O", 0.7355, 0.5814, 0.8137], ["O", 0.097, 0.8492, 0.487], ["O", 0.1954, 0.7565, 0.7949], ["O", 0.5116, 0.2881, 0.9284], ["O", 0.3488, 0.2093, 0.6746], ["Ta", 0.9019, 0.1924, 0.5083], ["O", 0.382, 0.126, 0.524], ["Zr", 0.8467, 0.1198, 0.8296], ["Ta", 0.0819, 0.5002, 0.8733], ["O", 0.8634, 0.8171, 0.6133], ["O", 0.1552, 0.119, 0.9682], ["Ta", 0.1087, 0.7806, 0.9158], ["O", 0.3365, 0.54, 0.9439], ["O", 0.182, 0.0928, 0.7055], ["O", 0.1017, 0.7426, 0.9662], ["O", 0.5193, 0.3057, 0.8357], ["O", 0.2172, 0.0126, 0.5488], ["O", 0.9821, 0.5327, 0.6411], ["Ta", 0.8061, 0.9141, 0.5792], ["O", 0.688, 0.9449, 0.9509], ["O", 0.3912, 0.1019, 0.9025], ["O", 0.7853, 0.047, 0.5404], ["O", 0.9688, 0.048, 0.4836], ["O", 0.1618, 0.928, 0.9226], ["Ta", 0.5837, 0.7909, 0.522], ["O", 0.275, 0.2787, 0.7466], ["O", 0.6926, 0.4419, 0.635], ["O", 0.4001, 0.3187, 0.4575], ["Ta", 0.5787, 0.7721, 0.9299], ["O", 0.7335, 0.3306, 0.8939], ["O", 0.0796, 0.6576, 0.7207], ["Ta", 0.3465, 0.6165, 0.8893], ["Ta", 0.4718, 0.1753, 0.7018], ["O", 0.6274, 0.7263, 0.477], ["O", 0.8265, 0.9683, 0.8815], ["O", 0.8907, 0.7057, 0.6738], ["Ta", 0.1917, 0.5887, 0.5149], ["O", 0.7363, 0.3268, 0.7604], ["Ta", 0.3684, 0.7339, 0.7794], ["Zr", 0.9371, 0.6145, 0.5233], ["O", 0.1485, 0.1885, 0.8092], ["O", 0.0297, 0.1708, 0.5417], ["O", 0.1632, 0.1881, 0.8976], ["O", 0.0927, 0.3643, 0.837], ["O", 0.7054, 0.8263, 0.554], ["Ta", 0.6132, 0.2901, 0.788], ["O", 0.3982, 0.0477, 0.7246], ["O", 0.0674, 0.567, 0.4818], ["O", 0.6179, 0.0961, 0.9], ["Ta", 0.0697, 0.208, 0.856], ["O", 0.225, 0.8875, 0.6791], ["Ta", 0.2468, 0.0607, 0.9157], ["Ta", 0.2653, 0.9762, 0.7247], ["O", 0.8644, 0.9634, 0.8083], ["Ta", 0.9159, 0.6324, 0.7208], ["Zr", 0.6471, 0.5947, 0.7657], ["O", 0.517, 0.6897, 0.7719], ["Ta", 0.4977, 0.5121, 0.5427], ["O", 0.4497, 0.8563, 0.5354], ["O", 0.2446, 0.0057, 0.8614], ["O", 0.8981, 0.2029, 0.7846], ["O", 0.3922, 0.3688, 0.9847], ["O", 0.5686, 0.0402, 0.5588], ["O", 0.2693, 0.682, 0.4839], ["O", 0.9487, 0.2891, 0.4727], ["O", 0.8721, 0.3389, 0.6171], ["Zr", 0.3786, 0.9794, 0.5618], ["O", 0.6262, 0.4464, 0.5604], ["O", 0.363, 0.8454, 0.8208], ["Zr", 0.7288, 0.3421, 0.5861], ["O", 0.5863, 0.4903, 0.9569], ["O", 0.3452, 0.8344, 0.7405], ["O", 0.832, 0.4749, 0.9477], ["O", 0.1989, 0.1865, 0.4826], ["O", 0.8223, 0.2771, 0.543], ["O", 0.2763, 0.4155, 0.6796], ["Ta", 0.4586, 0.2392, 0.5017], ["O", 0.5389, 0.8863, 0.898], ["Ta", 0.5906, 0.4512, 0.6733], ["O", 0.6526, 0.5092, 0.7158], ["O", 0.2356, 0.5094, 0.8773], ["O", 0.205, 0.9781, 0.7755], ["O", 0.0372, 0.3964, 0.9108], ["O", 0.9142, 0.4826, 0.7105], ["Ta", 0.9478, 0.6753, 0.6237], ["Ta", 0.6535, 0.0782, 0.5132], ["O", 0.7179, 0.9973, 0.6151], ["O", 0.5174, 0.5025, 0.4911], ["O", 0.5531, 0.1339, 0.4641], ["O", 0.9031, 0.4514, 0.7864], ["Ta", 0.2767, 0.4006, 0.5664], ["O", 0.472, 0.543, 0.6629], ["O", 0.3334, 0.5506, 0.5432], ["Zr", 0.6049, 0.2408, 0.8826], ["O", 0.9432, 0.9147, 0.5514], ["Ta", 0.1791, 0.1521, 0.5335], ["Ta", 0.9309, 0.8825, 0.8478], ["O", 0.5432, 0.6598, 0.5487], ["O", 0.0599, 0.2984, 0.7433], ["O", 0.1383, 0.4738, 0.7684]]}, "structure_after_r2scan": {"lattice_angstrom": [[12.219, 0.0, 0.0], [0.0, 12.219, 0.0], [0.0, 0.0, 34.804]], "sites_fractional": [["In", 0.9686, 0.0066, 0.4291], ["In", 0.2606, 0.2464, 0.432], ["In", 0.9868, 0.454, 0.4534], ["In", 0.2446, 0.8257, 0.4592], ["In", 0.4936, 0.9863, 0.4414], ["In", 0.702, 0.2188, 0.4351], ["In", 0.4634, 0.4774, 0.431], ["In", 0.7647, 0.7617, 0.4365], ["As", 0.1224, 0.3788, 0.3982], ["As", 0.3805, 0.115, 0.3919], ["As", 0.1226, 0.8816, 0.3979], ["As", 0.3545, 0.636, 0.3992], ["As", 0.6208, 0.3771, 0.3945], ["As", 0.8545, 0.1377, 0.3888], ["As", 0.6225, 0.8733, 0.3942], ["As", 0.8838, 0.6109, 0.4019], ["In", 0.0043, 0.2555, 0.3508], ["In", 0.247, 0.9971, 0.3506], ["In", 0.9983, 0.7443, 0.3543], ["In", 0.2514, 0.5049, 0.3519], ["In", 0.4977, 0.2476, 0.3498], ["In", 0.7421, 0.9934, 0.3487], ["In", 0.4932, 0.7405, 0.3527], ["In", 0.7567, 0.5069, 0.3521], ["As", 0.125, 0.125, 0.3072], ["As", 0.375, 0.375, 0.3072], ["As", 0.125, 0.625, 0.3072], ["As", 0.375, 0.875, 0.3072], ["As", 0.625, 0.125, 0.3072], ["As", 0.875, 0.375, 0.3072], ["As", 0.625, 0.625, 0.3072], ["As", 0.875, 0.875, 0.3072], ["In", 0.0, 0.0, 0.2633], ["In", 0.25, 0.25, 0.2633], ["In", 0.0, 0.5, 0.2633], ["In", 0.25, 0.75, 0.2633], ["In", 0.5, 0.0, 0.2633], ["In", 0.75, 0.25, 0.2633], ["In", 0.5, 0.5, 0.2633], ["In", 0.75, 0.75, 0.2633], ["As", 0.125, 0.375, 0.2194], ["As", 0.375, 0.125, 0.2194], ["As", 0.125, 0.875, 0.2194], ["As", 0.375, 0.625, 0.2194], ["As", 0.625, 0.375, 0.2194], ["As", 0.875, 0.125, 0.2194], ["As", 0.625, 0.875, 0.2194], ["As", 0.875, 0.625, 0.2194], ["In", 0.0, 0.25, 0.1755], ["In", 0.25, 0.0, 0.1755], ["In", 0.0, 0.75, 0.1755], ["In", 0.25, 0.5, 0.1755], ["In", 0.5, 0.25, 0.1755], ["In", 0.75, 0.0, 0.1755], ["In", 0.5, 0.75, 0.1755], ["In", 0.75, 0.5, 0.1755], ["As", 0.125, 0.125, 0.1317], ["As", 0.375, 0.375, 0.1317], ["As", 0.125, 0.625, 0.1317], ["As", 0.375, 0.875, 0.1317], ["As", 0.625, 0.125, 0.1317], ["As", 0.875, 0.375, 0.1317], ["As", 0.625, 0.625, 0.1317], ["As", 0.875, 0.875, 0.1317], ["In", 0.9942, 0.0043, 0.0874], ["In", 0.2412, 0.2598, 0.0871], ["In", 0.0007, 0.4967, 0.0833], ["In", 0.2523, 0.7469, 0.0887], ["In", 0.4965, 0.0031, 0.0911], ["In", 0.7553, 0.251, 0.0855], ["In", 0.5073, 0.4918, 0.0867], ["In", 0.761, 0.7409, 0.0887], ["As", 0.1247, 0.3701, 0.0328], ["As", 0.3708, 0.1281, 0.0502], ["As", 0.1306, 0.8797, 0.0477], ["As", 0.3754, 0.6202, 0.0439], ["As", 0.6397, 0.3807, 0.04], ["As", 0.8827, 0.1289, 0.0381], ["As", 0.6376, 0.8857, 0.0539], ["As", 0.8704, 0.6187, 0.0386], ["In", 0.035, 0.2089, 0.9854], ["In", 0.2468, 0.0111, 0.0053], ["In", 0.9989, 0.7638, 0.0061], ["In", 0.283, 0.4807, 0.9948], ["In", 0.5055, 0.2377, 0.0075], ["In", 0.7185, 0.0251, 0.004], ["In", 0.5214, 0.7509, 0.0155], ["In", 0.7278, 0.5284, 0.9854], ["O", 0.0725, 0.5577, 0.8225], ["O", 0.3495, 0.0001, 0.9588], ["O", 0.5364, 0.0984, 0.6727], ["O", 0.9176, 0.4786, 0.8652], ["O", 0.8886, 0.5003, 0.4985], ["O", 0.2669, 0.7212, 0.891], ["O", 0.3076, 0.5796, 0.7603], ["O", 0.2509, 0.2485, 0.5725], ["O", 0.5753, 0.0996, 0.9818], ["O", 0.219, 0.4236, 0.5251], ["O", 0.2609, 0.6511, 0.6455], ["Ta", 0.8255, 0.8703, 0.9285], ["Ta", 0.2169, 0.788, 0.6307], ["O", 0.9128, 0.2454, 0.9476], ["O", 0.9015, 0.7422, 0.511], ["Ta", 0.4732, 0.413, 0.934], ["Zr", 0.1736, 0.232, 0.6945], ["Ta", 0.2944, 0.4947, 0.6519], ["Ta", 0.8991, 0.5584, 0.8178], ["Ta", 0.5684, 0.0743, 0.6196], ["O", 0.058, 0.2969, 0.6563], ["O", 0.4603, 0.4558, 0.88], ["Ta", 0.1447, 0.5913, 0.7705], ["Zr", 0.5198, 0.0044, 0.9327], ["O", 0.7715, 0.1486, 0.4837], ["O", 0.1998, 0.4665, 0.6066], ["O", 0.6179, 0.9479, 0.4918], ["Ta", 0.2295, 0.8727, 0.821], ["O", 0.6066, 0.2316, 0.5287], ["Ta", 0.8867, 0.3592, 0.9129], ["Ta", 0.9092, 0.304, 0.7537], ["O", 0.0823, 0.6101, 0.8972], ["O", 0.3265, 0.3457, 0.8075], ["O", 0.9319, 0.2186, 0.8639], ["O", 0.634, 0.6745, 0.9787], ["O", 0.7477, 0.7428, 0.9173], ["O", 0.4024, 0.6056, 0.8315], ["Ta", 0.9282, 0.3689, 0.6649], ["O", 0.9022, 0.8706, 0.9751], ["O", 0.5285, 0.1939, 0.7541], ["Zr", 0.4442, 0.4403, 0.8214], ["O", 0.8772, 0.8808, 0.4572], ["O", 0.7892, 0.6283, 0.7301], ["O", 0.0682, 0.7631, 0.618], ["O", 0.0168, 0.0359, 0.8467], ["O", 0.9694, 0.6254, 0.7703], ["O", 0.8945, 0.7177, 0.836], ["O", 0.5654, 0.4292, 0.7801], ["O", 0.5032, 0.841, 0.9647], ["O", 0.8727, 0.2639, 0.6993], ["O", 0.9099, 0.6054, 0.584], ["O", 0.4221, 0.0284, 0.6107], ["O", 0.6994, 0.1742, 0.8219], ["O", 0.3939, 0.4111, 0.6189], ["Ta", 0.1986, 0.2949, 0.7827], ["O", 0.1266, 0.6462, 0.552], ["O", 0.0959, 0.8229, 0.8478], ["O", 0.3575, 0.9415, 0.4698], ["O", 0.2996, 0.8472, 0.5923], ["O", 0.9681, 0.8104, 0.9046], ["Ta", 0.9638, 0.8852, 0.5063], ["O", 0.6164, 0.2119, 0.6069], ["O", 0.4985, 0.3113, 0.6892], ["O", 0.4977, 0.6563, 0.9053], ["O", 0.4394, 0.3606, 0.541], ["O", 0.7497, 0.5585, 0.8053], ["O", 0.1035, 0.8527, 0.4952], ["O", 0.207, 0.7238, 0.7943], ["O", 0.5109, 0.2706, 0.9208], ["O", 0.3206, 0.1892, 0.6699], ["Ta", 0.9098, 0.1952, 0.5118], ["O", 0.3809, 0.1381, 0.5239], ["Zr", 0.8537, 0.0945, 0.8302], ["Ta", 0.0966, 0.4741, 0.8703], ["O", 0.8314, 0.7964, 0.6179], ["O", 0.1574, 0.105, 0.967], ["Ta", 0.1171, 0.7571, 0.9131], ["O", 0.3469, 0.5258, 0.939], ["O", 0.1647, 0.065, 0.7059], ["O", 0.1106, 0.719, 0.9639], ["O", 0.5363, 0.2989, 0.8336], ["O", 0.2203, 0.0146, 0.5472], ["O", 0.9397, 0.5432, 0.6572], ["Ta", 0.7966, 0.9131, 0.5844], ["O", 0.7053, 0.9416, 0.9519], ["O", 0.4033, 0.0679, 0.8971], ["O", 0.7793, 0.047, 0.5487], ["O", 0.967, 0.0442, 0.4905], ["O", 0.1773, 0.9038, 0.9224], ["Ta", 0.5913, 0.7942, 0.5194], ["O", 0.2895, 0.2432, 0.7404], ["O", 0.631, 0.4365, 0.6251], ["O", 0.4024, 0.3242, 0.4606], ["Ta", 0.5894, 0.757, 0.9284], ["O", 0.7483, 0.3164, 0.8924], ["O", 0.1017, 0.6203, 0.7193], ["Ta", 0.3585, 0.6016, 0.8851], ["Ta", 0.4337, 0.174, 0.705], ["O", 0.6321, 0.7315, 0.4739], ["O", 0.8394, 0.9519, 0.8808], ["O", 0.9339, 0.7333, 0.6825], ["Ta", 0.2193, 0.5845, 0.5173], ["O", 0.7463, 0.3121, 0.7593], ["Ta", 0.3796, 0.7105, 0.775], ["Zr", 0.965, 0.6047, 0.5295], ["O", 0.1627, 0.1579, 0.8062], ["O", 0.0405, 0.179, 0.5441], ["O", 0.1758, 0.1623, 0.895], ["O", 0.1125, 0.3346, 0.8358], ["O", 0.712, 0.8315, 0.552], ["Ta", 0.6201, 0.2712, 0.7856], ["O", 0.3818, 0.0307, 0.725], ["O", 0.0944, 0.5618, 0.4849], ["O", 0.6323, 0.0845, 0.8995], ["Ta", 0.0824, 0.178, 0.8531], ["O", 0.2266, 0.8746, 0.6737], ["Ta", 0.2586, 0.0355, 0.9128], ["Ta", 0.2555, 0.9511, 0.723], ["O", 0.8699, 0.9392, 0.8082], ["Ta", 0.9359, 0.6074, 0.7151], ["Zr", 0.6561, 0.5687, 0.7573], ["O", 0.529, 0.6693, 0.7652], ["Ta", 0.5164, 0.519, 0.5366], ["O", 0.4534, 0.8473, 0.5324], ["O", 0.252, 0.9772, 0.8587], ["O", 0.9061, 0.176, 0.7848], ["O", 0.4005, 0.3574, 0.9809], ["O", 0.5595, 0.0342, 0.5597], ["O", 0.2936, 0.6839, 0.4868], ["O", 0.9536, 0.288, 0.4746], ["O", 0.837, 0.3502, 0.6227], ["Zr", 0.3792, 0.9711, 0.5592], ["O", 0.645, 0.4479, 0.5498], ["O", 0.3749, 0.8239, 0.8155], ["Zr", 0.7105, 0.3353, 0.5849], ["O", 0.5999, 0.4662, 0.9512], ["O", 0.341, 0.8072, 0.7363], ["O", 0.8425, 0.4655, 0.9469], ["O", 0.1952, 0.1868, 0.4821], ["O", 0.8287, 0.2746, 0.5472], ["O", 0.2322, 0.4024, 0.6855], ["Ta", 0.4665, 0.2458, 0.5037], ["O", 0.563, 0.8748, 0.897], ["Ta", 0.5468, 0.4423, 0.6687], ["O", 0.6401, 0.4881, 0.7062], ["O", 0.25, 0.4911, 0.8712], ["O", 0.1982, 0.944, 0.7743], ["O", 0.05, 0.3788, 0.9101], ["O", 0.9337, 0.4452, 0.7169], ["Ta", 0.9382, 0.6869, 0.6292], ["Ta", 0.6559, 0.0791, 0.5183], ["O", 0.6975, 0.9853, 0.6198], ["O", 0.5188, 0.516, 0.4851], ["O", 0.5571, 0.1428, 0.4676], ["O", 0.9184, 0.4162, 0.7903], ["Ta", 0.2963, 0.3967, 0.5724], ["O", 0.4322, 0.5439, 0.6745], ["O", 0.3606, 0.5498, 0.5524], ["Zr", 0.621, 0.2265, 0.8793], ["O", 0.9384, 0.9152, 0.5607], ["Ta", 0.1888, 0.1568, 0.5338], ["Ta", 0.9412, 0.8598, 0.847], ["O", 0.5654, 0.6623, 0.5474], ["O", 0.0705, 0.267, 0.7423], ["O", 0.154, 0.4394, 0.7683]]}, "definitions": "The barrier for holes is the channel's valence edge less the insulator's, and that for electrons is the insulator's conduction edge less the channel's. By our own rule, the glass's valence edge passes over one filled level for every 20 anions, which in oxides usually puts it 0.2 to 0.7 eV under the highest, and with nitrogen can put it further. Its conduction edge passes over up to as many empty levels that are spread over fewer than ten atoms.", "run_times": ["r²SCAN and HSE06 on the channel's crystal in our DFT code (8 atoms): 52 s on 16 vCPUs (AMD EPYC).", "melt, quench and vibrations of the glass with PET-MAD, 6 runs (102 atoms): 1,715 to 2,335 s each on 4 vCPUs (AMD EPYC).", "r²SCAN relaxation of the glass in our DFT code, 6 runs (102 atoms): 155 to 706 s each on 16 vCPUs (AMD EPYC, Intel Xeon).", "levels of the glass in our DFT code, once with HSE06 and twice with dielectric-dependent PBE0, 6 runs (102 atoms): 249 to 494 s each on 16 vCPUs (AMD EPYC, Intel Xeon).", "melt and quench of the insulator on the channel with PET-MAD, 10 runs (253 atoms): 790 to 1,786 s each on 16 vCPUs (AMD EPYC, Intel Xeon).", "r²SCAN relaxation of the stack in our DFT code, 10 runs (253 atoms): 319 to 765 s each on 16 vCPUs (AMD EPYC, Intel Xeon)."]}